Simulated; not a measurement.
{"formula": "NaLiZn2F6", "space_group": "C2/c", "property": "relaxed structure and formation energy", "method": {"name": "r²SCAN", "program": "dft", "known_error": "On oxides and halides in our tests, it missed measured formation enthalpies by 0.07 eV per atom and volumes by 1% on average. Its competing phases and elements may have used any of our builds. Put on one zero, their energies agreed within 0.13 meV per atom in nine of ten, but about one magnetic run in fifty ended in another state."}, "notes": ["A learned potential took the relaxation's first steps, and DFT finished it. No distortion of lower symmetry was looked for, except any that an order of spins or orbitals brings, so the crystal may be unstable against one.", "The hull is built from a list of measured and predicted phases of these elements, in the same method. Most of those were relaxed by a learned potential and then loosely by DFT, which in a few left the potential's cell as it was.", "A label such as F1 counts that element's sites, in the structure's order.", "The formation energy is relative to bcc Na, bcc Li, hcp Zn and F₂ molecules.", "Our list of phases has no other structure of this formula, so none was compared.", "The gap of a halide in r²SCAN is typically 25 to 35% too narrow, by our tests."], "structure": {"cell": {"a": 9.405, "b": 10.798, "c": 5.834, "beta": 113.08}, "sites": [["Na", "4e", 0, 0.0979, 0.25], ["Li", "4e", 0, 0.8214, 0.25], ["Zn", "8f", 0.1485, 0.4081, 0.1709], ["F", "8f", 0.1007, 0.2443, 0.0635], ["F", "8f", 0.1104, 0.4383, 0.4762], ["F", "8f", 0.1316, 0.0715, 0.6778]], "relaxed_in": "r²SCAN", "before_relaxation": {"source": "a calculated one from the Alexandria database", "space_group": "C2/c", "cell": {"a": 9.68, "b": 10.984, "c": 5.997, "beta": 113.31}, "sites": [["Na", "4e", 0, 0.0985, 0.25], ["Li", "4e", 0, 0.8187, 0.25], ["Zn", "8f", 0.1513, 0.4089, 0.1754], ["F", "8f", 0.0982, 0.2466, 0.064], ["F", "8f", 0.1119, 0.4416, 0.4731], ["F", "8f", 0.1305, 0.0731, 0.6771]]}}, "values": {"formation_energy_eV_per_atom": -2.713, "energy_above_hull_meV_per_atom": 84, "cohesive_energy_eV_per_atom": 3.8, "band_gap_eV": 4.95, "gap_is_direct": false, "least_direct_gap_eV": 5.13, "density_g_per_cm3": 3.35, "volume_Å3_per_atom": 13.63, "magnetic_order": "none", "dimensions_of_bonding": 3, "is_polar": false, "nearest_neighbours_Å": {"Li–F": 1.84, "Zn–F": 1.87, "Na–F": 2.32}, "neighbours": {"Na": "6 F (2 at 2.32, 2 at 2.33 and 2 at 2.34 Å)", "Li": "4 F (2 at 1.84 and 2 at 1.86 Å) [LiF₄, with angles of 98, 103, 110 and 135°]", "Zn": "5 F (4 at 1.87 to 1.98 and 1 at 2.27 Å) [distorted ZnF₅ trigonal bipyramid]", "F1": "1 Li at 1.84 Å, 1 Zn at 1.87 Å and 1 Na at 2.32 Å", "F2": "3 Zn (1 at 1.96, 1 at 1.98 and 1 at 2.27 Å, the nearest two 127° apart)", "F3": "1 Li at 1.86 Å, 1 Zn at 1.92 Å and 2 Na at 2.33 and 2.34 Å"}, "shortest_distances_of_other_pairs_Å": {"Na–Li": 2.99, "Zn–Zn": 3.27, "Li–Zn": 3.29, "Na–Na": 3.6, "Na–Zn": 3.69}, "lowest_mixture_of_other_formulas": [{"formula": "NaZnF3", "space_group": "Pnma", "share_of_atoms": 0.5, "formation_energy_eV_per_atom": -2.77, "structure_is_from": "the Materials Project"}, {"formula": "ZnF2", "space_group": "P4_2/mnm", "share_of_atoms": 0.3, "formation_energy_eV_per_atom": -2.591, "structure_is_from": "the Materials Project"}, {"formula": "LiF", "space_group": "Fm-3m", "share_of_atoms": 0.2, "formation_energy_eV_per_atom": -3.171, "structure_is_from": "the Materials Project"}], "energy_above_that_mixture_meV_per_atom": 84}, "notes_on_the_results": {"notes": ["Through its 6 F, Na shares edges with 2 Na and 3 Li, and corners with 6 Zn. Through its 4 F, Li shares edges with 3 Na, and corners with 4 Zn. Through its 5 F, Zn shares edges with 2 Zn, and corners with 3 Na, 2 Li and 2 Zn (Zn–F–Zn 127°).", "No moments survive from a start with parallel spins.", "The band gap is indirect, from a point near k = (0.67, 0, −0.4) to Γ. The least direct gap lies at Γ. Here k is in the reciprocal axes of the conventional cell."]}, "run_times": {"relaxation_and_ground_state": ["The learned potential PET-MAD, first guess at the structure, which DFT may not use (20 atoms): 11 s on 4 vCPUs (AMD EPYC).", "r²SCAN single point (20 atoms, 36 k-points, spin-polarised): 28 s on 4 vCPUs (Intel Xeon).", "r²SCAN single point (20 atoms, 160 k-points): 10 s on 16 vCPUs (Intel Xeon).", "r²SCAN relaxation (20 atoms, 36 k-points, 5 steps): 10 s on 16 vCPUs (Intel Xeon).", "r²SCAN single point with band energies (20 atoms, 36 k-points, bands at 65 k-points): 16 s on 16 vCPUs (Intel Xeon).", "r²SCAN single point with band energies, 2 runs (20 atoms, 36 k-points): 15 s (bands at 11 k-points) and 23 s (bands at 16 k-points) on 4 vCPUs (Intel Xeon).", "Together these used 15 vCPU-minutes."]}}